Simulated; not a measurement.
{"formula": "PbBi4S7", "space_group": "Cm", "property": "orbital make-up of the electronic states", "method": {"name": "r²SCAN+rVV10, with Löwdin's projections of the states", "program": "our DFT code", "known_error": "In our tests on 61 crystals, our DFT code and VASP agreed within 0.05 eV on a centre and 1 point on a share nine times in ten, but another choice of orbitals often changes a share by 10 to 60% of itself, and typically moves a centre by 0.1 eV, or by 0.3 for an early metal's d and 0.7 for a metal's p."}, "notes": ["Our DFT code projects the states on free atoms' orbitals, made orthogonal by Löwdin's method, and our own script averages over energy, so counts and shares are approximate.", "A shell's centre is the mean energy of the middle 80% of its filled states, over all its element's atoms, and its marks are the means around their 10% and 90% points. Its count includes its share of the bonds, so a formally empty shell has one too.", "Energies are from the valence-band top, and states are counted down to −17 eV. A shell may have gaps between its marks, so its centre is a mean and needn't be a level. Weight in a distant band can pull a mark far out, and the centre too.", "The shares of the highest filled and the lowest empty state are means over any states that are degenerate with them. Those within 0.3 eV can differ, since a flatter band nearby can outweigh that state.", "The rest of the states lies in shells that aren't named, such as most elements' outer s, or in no orbital, as between the atoms.", "These states are calculated without spin–orbit coupling, which would split Bi 6p and Pb 6p, and could mix or swap the make-up of the band edges.", "The remaining notes are on the crystal's structure and ground state.", "The ground state's two gaps alone don't show whether spin–orbit coupling has inverted the bands.", "Without spin–orbit coupling, the gap in r²SCAN+rVV10 of a compound of Pb, Bi or Po can be far wider than the real one, as it is in PbTe and Bi₂Te₃.", "With spin–orbit coupling a gap in r²SCAN+rVV10 is usually too narrow, unless the bands are inverted, so it needn't be nearer the real one than the gap without."], "caution": "The crystal's structure or ground state is in some doubt; see the notes after the results.", "values": {"filled_shells": {"Pb 6s": {"electrons_per_atom": 1.9, "centre_eV": -6.76, "lower_mark_eV": -9.3, "upper_mark_eV": -1.3}, "Pb 6p": {"electrons_per_atom": 1.5, "centre_eV": null, "lower_mark_eV": null, "upper_mark_eV": -1.3}, "Bi 6s": {"electrons_per_atom": 2.0, "centre_eV": -10.01, "lower_mark_eV": -13.6, "upper_mark_eV": -2.9}, "Bi 6p": {"electrons_per_atom": 2.2, "centre_eV": null, "lower_mark_eV": null, "upper_mark_eV": -1.9}, "S 3p": {"electrons_per_atom": 4.7, "centre_eV": -2.25, "lower_mark_eV": -5.2, "upper_mark_eV": -0.6}}, "shares_within_0.3_eV_of_the_valence_band_top_percent": {"S 3p": 82, "Bi 6s": 13, "Bi 6p": 2, "Pb 6s": 1, "the rest": 2}, "shares_within_0.3_eV_of_the_conduction_band_bottom_percent": {"Bi 6p": 66, "S 3p": 8, "Pb 6p": 4, "Bi 6s": 1, "the rest": 20}, "shares_of_the_highest_filled_state_percent": {"S 3p": 83, "Bi 6s": 12, "Bi 6p": 2, "Pb 6s": 1, "Pb 6p": 1, "the rest": 2}, "shares_of_the_lowest_empty_state_percent": {"Bi 6p": 70, "Pb 6p": 4, "S 3p": 3, "Bi 6s": 1, "the rest": 22}}, "structure": {"cell": {"a": 13.306, "b": 4.003, "c": 12.08, "beta": 105.25}, "sites": [["Pb", "2a", 0, 0, 0], ["Bi", "2a", 0.222, 0, 0.7751], ["Bi", "2a", 0.3345, 0, 0.2129], ["Bi", "2a", 0.4632, 0, 0.6362], ["Bi", "2a", 0.6427, 0, 0.3686], ["S", "2a", 0.0735, 0, 0.5596], ["S", "2a", 0.2888, 0, 0.4284], ["S", "2a", 0.3529, 0, 0.9938], ["S", "2a", 0.6077, 0, 0.8425], ["S", "2a", 0.6843, 0, 0.1635], ["S", "2a", 0.8628, 0, 0.7359], ["S", "2a", 0.9948, 0, 0.2465]], "relaxed_in": "r²SCAN+rVV10", "starting_structure": "a calculated one from the Materials Project"}, "ground_state": {"method": "r²SCAN+rVV10", "program": "our DFT code", "energy_above_hull_meV_per_atom": 8, "magnetic_order": "none"}, "notes_on_the_results": {"notes": ["Part of Pb 6p lies far down, among the s bands, which pull its lower mark down to −12.7 eV, and can pull its centre too, which comes out at −3.85 eV, so neither is given as a value.", "Part of Bi 6p lies far down, among the s bands, which pull its lower mark down to −12.3 eV, and can pull its centre too, which comes out at −4.40 eV, so neither is given as a value.", "The remaining notes are on the crystal's structure and ground state.", "Learned potentials relaxed some other structures of this formula and put them higher, and DFT didn't calculate them, so one may still be lower."]}, "run_times": {"this_property": ["Our DFT code, r²SCAN+rVV10 single point with density of states (12 atoms, 147 k-points, 1,125-point k-mesh for the density of states): 2.1 min on 16 vCPUs (Intel Xeon)."]}}